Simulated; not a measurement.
{"formula": "MgNiO3", "space_group": "R-3", "property": "electric field gradients and quadrupole couplings", "method": {"name": "r²SCAN+U (U = 2.4 eV on Ni)", "program": "our DFT code", "known_error": "In our tests on 74 crystals, none a known magnet or with a U, 83 quadrupole couplings lay typically 10% from the measured ones, but small ones can be far off, and in four salts with nearly degenerate d orbitals Fe's Mössbauer splittings were mostly 1.6 to 3 times too large."}, "notes": ["The gradients are for atoms at rest. Vzz is the tensor's principal value of largest size. A coupling is the size of eQVzz/h, for the isotope's tabulated quadrupole moment Q (Stone, IAEA, INDC(NDS)-0833, 2021).", "The gradient at Ni is less sure than the known error says. In our repeats of gradients over 0.3 × 10²¹ V/m² that passed our other checks, our DFT code's and VASP's sizes differed by over a quarter at 17 of 48 sites of Ni and 12 of 44 of Ir, against 4% of all others.", "The remaining notes are on the crystal's structure and ground state.", "In a compound of low-spin Fe, Co or Ni without moments, the gap in r²SCAN+U can be too wide as well as too narrow."], "structure": {"cell": {"a": 4.879, "c": 13.52}, "sites": [["Mg", "6c", 0, 0, 0.1393], ["Ni", "6c", 0, 0, 0.3396], ["O", "18f", 0.0182, 0.3778, 0.923]], "relaxed_in": "r²SCAN+U (U = 2.4 eV on Ni)", "starting_structure": "a guess, made by putting other elements into another crystal's structure, and relaxing or resizing it with learned potentials"}, "values": {"sites": {"Mg": {"Vzz_1e21_V_per_m2": 0.46, "asymmetry": 0.0, "Vzz_axis": "along c", "isotope": "25Mg", "quadrupole_coupling_size_MHz": 2.21, "highest_NQR_line_MHz": 0.664}, "Ni": {"Vzz_1e21_V_per_m2": 0.37, "asymmetry": 0.0, "isotope": "61Ni", "quadrupole_coupling_size_MHz": 1.43, "highest_NQR_line_MHz": 0.716}, "O": {"Vzz_1e21_V_per_m2": -12.4, "asymmetry": 0.39, "isotope": "17O", "quadrupole_coupling_size_MHz": 7.66, "highest_NQR_line_MHz": 2.24}}}, "ground_state": {"method": "r²SCAN+U", "program": "our DFT code", "energy_above_hull_meV_per_atom": 78, "magnetic_order": "none"}, "run_times": {"this_property": ["Our DFT code, r²SCAN+U single point with electric field gradients (10 atoms, 432 k-points): 12 s on 4 vCPUs (AMD EPYC)."]}}